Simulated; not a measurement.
{"formula": "CaZrRuO6", "space_group": "P-31c", "property": "relaxed structure and formation energy", "method": {"name": "r²SCAN", "program": "dft", "known_error": "On oxides and halides in our tests, it missed measured formation enthalpies by 0.07 eV per atom and volumes by 1% on average. Its competing phases and elements may have used any of our builds. Put on one zero, their energies agreed within 0.13 meV per atom in nine of ten, but about one magnetic run in fifty ended in another state."}, "notes": ["A learned potential took the relaxation's first steps, and DFT finished it. No distortion of lower symmetry was looked for, except any that an order of spins or orbitals brings, so the crystal may be unstable against one.", "The hull is built from a list of measured and predicted phases of these elements, in the same method. Most of those were relaxed by a learned potential and then loosely by DFT, which in a few left the potential's cell as it was.", "In our tests the cohesive energies of 22 transition metals missed by 0.4 eV per atom on average, and a compound carries its elements' errors in proportion.", "The states at the Fermi level are averaged over about 0.1 eV.", "Our list of phases has no other structure of this formula, so none was compared.", "Without a U, r²SCAN can turn an insulating oxide or halide with moments into a metal.", "The calculation leaves out spin–orbit coupling, which is strong on Ru, and can change or remove the moments, and with them the order and any gap.", "r²SCAN can give a metal moments that are too large, or that the real one lacks, and can choose the wrong order."], "caution": "Some of these results are doubtful; see the notes after them.", "structure": {"cell": {"a": 5.305, "c": 9.761}, "sites": [["Ca", "2b", 0, 0, 0], ["Zr", "2c", "1/3", "2/3", 0.25], ["Ru", "2d", "2/3", "1/3", 0.25], ["O", "12i", 0.0246, 0.3764, 0.6404]], "relaxed_in": "r²SCAN", "before_relaxation": {"source": "a calculated one from the Alexandria database", "space_group": "P-31c", "cell": {"a": 5.361, "c": 9.959}, "sites": [["Ca", "2b", 0, 0, 0], ["Zr", "2c", "1/3", "2/3", 0.25], ["Ru", "2d", "2/3", "1/3", 0.25], ["O", "12i", 0.0237, 0.3746, 0.6407]]}}, "values": {"formation_energy_eV_per_atom": -2.34, "energy_above_hull_meV_per_atom": 120, "cohesive_energy_eV_per_atom": 5.8, "band_gap_eV": 0.0, "states_at_fermi_level_per_eV_per_atom": 0.47, "unenhanced_sommerfeld_coefficient_mJ_per_K2_per_mol_of_atoms": 1.1, "density_g_per_cm3": 4.58, "volume_Å3_per_atom": 13.22, "magnetic_order": "ferromagnetic", "kind_of_order_is_decided_in_this_method": true, "net_moment_μB_per_formula_unit": 2.0, "dimensions_of_bonding": 3, "is_polar": false, "nearest_neighbours_Å": {"Ru–O": 1.92, "Zr–O": 2.09, "Ca–O": 2.37}, "neighbours": {"Ca": "6 O at 2.37 Å [CaO₆ octahedron]", "Zr": "6 O at 2.09 Å [ZrO₆ octahedron, angles 76 to 96°]", "Ru": "6 O at 1.92 Å [RuO₆ octahedron, angles 85 to 92°]", "O": "1 Ru at 1.92 Å, 1 Zr at 2.09 Å (Ru–O–Zr 100°) and 1 Ca at 2.37 Å"}, "shortest_distances_of_other_pairs_Å": {"Zr–Ru": 3.06, "Ca–Zr": 3.92, "Ca–Ru": 3.92}, "lowest_mixture_of_other_formulas": [{"formula": "Ca2Ru2O7", "space_group": "Ima2", "share_of_atoms": 0.611, "formation_energy_eV_per_atom": -1.983, "structure_is_by_analogy": true}, {"formula": "ZrO2", "space_group": "P2_1/c", "share_of_atoms": 0.333, "formation_energy_eV_per_atom": -3.742, "structure_is_from": "the Materials Project"}, {"formula": "O2", "space_group": "C2/m", "share_of_atoms": 0.056, "formation_energy_eV_per_atom": -0.028, "structure_is_from": "the Materials Project"}], "energy_above_that_mixture_meV_per_atom": 120}, "notes_on_the_results": {"notes": ["Through its 6 O, Ca shares corners with 6 Zr and 6 Ru. Through its 6 O, Zr shares edges with 3 Ru, and corners with 6 Ca. Through its 6 O, Ru shares edges with 3 Zr, and corners with 6 Ca.", "The formation energy is relative to fcc Ca, ω-Zr (lower in r²SCAN than its usual form), hcp Ru and O₂ molecules.", "The Ru ions lie on a symmetry axis and, by a rough count from the net moment, may have their d level partly filled. Uniform strains that split it led to no clearly lower state, but no run started from a Jahn–Teller distortion that alternates from ion to ion. So r²SCAN could have missed a gap that needs such a distortion, or an order of the orbitals or charges."]}, "run_times": {"relaxation_and_ground_state": ["The learned potential PET-MAD, first guess at the structure, which DFT may not use (18 atoms): 14 s on 4 vCPUs (AMD EPYC).", "r²SCAN single point, 3 runs (18 atoms): from 11 s (150 k-points, light settings) to 14 s (48 k-points, spin-polarised) on 4 vCPUs (AMD EPYC), summing to 38 s.", "r²SCAN single point, 12 runs (spin-polarised): from 7 s (18 atoms, 75 k-points, light settings) to 42 s (36 atoms, 300 k-points) on 16 vCPUs (AMD EPYC), summing to 4.2 min.", "r²SCAN relaxation, 5 runs (spin-polarised): from 17 s (18 atoms, 196 k-points, 6 steps) to 55 s (36 atoms, 98 k-points, 7 steps) on 16 vCPUs (AMD EPYC), summing to 3.0 min.", "r²SCAN single point with band energies, 2 runs (18 atoms, 600 k-points, spin-polarised): 19 s (bands at 21 k-points) and 33 s (bands at 144 k-points) on 16 vCPUs (AMD EPYC).", "Together these used 2.2 vCPU-hours."]}}